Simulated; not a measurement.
{"step": "Ti(NH2)CpCl* → TiCpCl* + NH2*", "abbreviations": {"Cp": "cyclopentadienyl, C5H5"}, "face": "TiN(100)", "about": "Part of a network of reactions for the thermal atomic layer deposition of TiN on itself. The slab was cut from the crystal at rev-vdW-DF2's lattice (a = 4.230 Å), and is 6.4 Å thick, with its lowest 50% of atoms held and N and Ti outermost. In rev-vdW-DF2 it had the lowest surface energy of 6 endings with the film's own formula, of 6 low-index faces that aren't polar, each in its smallest cell. In rev-vdW-DF2's tests of this slab with Cl, CO and an adatom, a finer k-mesh than the energies' moved an energy of adsorption by up to 0.03 eV (1.4%), a wider cell (where the site was the same) by 0.010 eV (0.5%), and more held layers by 0.12 eV (6.2%), where the percentages are of those energies' mean size. Its low work function can bring the program's warning of density in the vacuum, but 7.5 Å more vacuum moved the energies of NH₃, NH₂ and Br by under 0.001 eV (0.1% of their binding). Vibrations are taken on a rigid slab, so by the reduced mass the stretch of a bond to one of its N, other than H's, can be a quarter or more too low.", "method": "Plane-wave PAW DFT in our DFT code. rev-vdW-DF2 made the structures and vibrations, from starts that learned potentials proposed, and r²SCAN+rVV10, optB88-vdW and RPBE are single points on those structures. optB88-vdW is close kin to rev-vdW-DF2, so their agreement shows little, and RPBE has no dispersion, so it binds large fragments too weakly. A star marks what is adsorbed. Each fragment is alone in its cell on a clean face, where a film that grows is crowded and rough. Energies are electronic, with no zero-point energy unless they say so. The slab is Ti48N48, with its lowest 48 atoms held, in a cell of 1.07 nm² by 25 Å, with a dipole correction. Its k-mesh is 2×2 shifted for structures and 3×3 for energies, which are extrapolated from a Gaussian smearing of 0.2 eV. Each energy had a search for lower electronic states. rev-vdW-DF2's also tested for a magnet, and the other methods have spin only where it found one. Wavenumbers are with the slab held still, so by the reduced mass the stretch of a bond to one of its atoms is too low, by up to about half where that atom is much the lighter. Reactants and products are each at their lowest found, and apart, from runs that aren't among those timed here. Atoms count as bonded within 1.22 times the sum of their covalent radii plus 0.1 Å, and hollows of different stacking aren't told apart.", "search": "The learned potential PET-MAD began 18 scans and 40 guesses with the bonds half made, and refined the lowest, which it also tried at 24 other places. Another learned potential climbed from 32 copies of the lowest tops. DFT tried 3 of the lowest paths, and a lower one may exist. Moves between sites and conformers are taken to be faster than the step. One calculator jumped between all these structures, which is the likely cause of any warning on its trajectory's energy.", "known_errors": ["Against 15 barriers of small molecules on Ru, Rh, Ir and NiAl, derived from measurements (three are those of functionals that match molecular beams, one of them RPBE), the mean absolute error was 0.41 eV (46% of the mean size) in rev-vdW-DF2, 0.50 (55%) in r²SCAN+rVV10, 0.35 (39%) in optB88-vdW and 0.16 (18%) in RPBE. On average rev-vdW-DF2 put the 7 from the gas 0.56 eV (77%) too low, the 5 splittings on the surface 0.29 eV (31%) too low and the 3 recombinations 0.28 eV (22%) too high. In rev-vdW-DF2, 29 differences between them of over 0.2 eV (0.87 on average) were 58% off, and 86% had the right sign. So rev-vdW-DF2 missed our pass mark (0.2 eV and 25%, with differences under 50% off and 85% right in sign). RPBE met it. Trends between faces are barely tested. No measured case had a halogen, a precursor or a large ligand, or was on Mo or a silicide.", "In all 26 whole reactions that were checked against tabulated enthalpies (of metal halides, carbonyls and RuO₄), all four methods put the way from the gaseous precursor to the film too far uphill, by a mean 1.6 to 1.9 eV a molecule (47% to 57% of the mean size). Their spread doesn't show this error, and how it's shared among the steps is unknown.", "A random 162 steps were searched again on PET-MAD alone, about three times as hard and from another seed. In rev-vdW-DF2 its top was over 0.1 eV lower (about 14% of a typical barrier) in 24, and that much higher in 11. Only 10 of the lower ones were converged saddles that lead to the products, and those were at most 0.5 eV lower.", "As a test of the program alone, VASP made r²SCAN+rVV10 single points on the same structures for 1099 steps of smaller fragments without spin. Its barriers differed from our DFT code's by a mean 0.004 eV (0.6% of their mean size), and by at most 0.03."], "outcome": "The top is a saddle that was converged on DFT's forces, with a negative curvature along its mode. DFT relaxations from its two sides gave the structures before and after it. Those could stop at 0.05 eV/Å, so either may be a shelf and no true minimum.", "top_above_the_reactants_eV": {"rev-vdW-DF2": 1.27, "r²SCAN+rVV10": 1.16, "optB88-vdW": 1.24, "RPBE": 1.21, "range": "0.11 eV, 9% of their mean size (0.11 eV without RPBE)"}, "reaction_energy_eV": {"rev-vdW-DF2": 1.18, "r²SCAN+rVV10": 1.11, "optB88-vdW": 1.13, "RPBE": 0.97, "range": "0.21 eV, 19% of their mean size (0.07 eV without RPBE)", "signs": "agree"}, "rates": {"about": "By transition-state theory, at kT/h over the highest in free energy of the top and the two sides, with no tunnelling, diffusion or count of equivalent paths. Where two fragments meet, a constant is per site, and is to be multiplied by both coverages. The adsorbate's atoms vibrate harmonically on a rigid slab, with imaginary modes and those under 50 cm⁻¹ raised to that, which understates the entropy of what is loosely bound.", "°C": [200, 300, 400], "forward": {"rev-vdW-DF2_zero_point_change_to_the_top_eV": -0.02, "rev-vdW-DF2_prefactor_over_the_top_at_300_°C_per_s": "5.4e+12", "log10_rate_constant_per_s": {"rev-vdW-DF2": [-0.6, 1.8, 3.4], "r²SCAN+rVV10": [0.6, 2.8, 4.3], "optB88-vdW": [-0.2, 2.0, 3.6], "RPBE": [0.0, 2.3, 3.8], "range": [1.2, 1.0, 0.9], "range_without_RPBE": [1.2, 1.0, 0.9]}}, "backward": {"rev-vdW-DF2_zero_point_change_to_the_top_eV": 0.04, "rev-vdW-DF2_prefactor_over_the_top_at_300_°C_per_s": "9.9e+11", "log10_rate_constant_per_s": {"rev-vdW-DF2": [10.7, 10.9, 11.0], "r²SCAN+rVV10": [11.1, 11.3, 11.3], "optB88-vdW": [10.5, 10.8, 10.9], "RPBE": [9.0, 9.5, 9.9], "range": [2.1, 1.8, 1.4], "range_without_RPBE": [0.6, 0.5, 0.4]}}}, "in_rev-vdW-DF2": {"apart": {"Ti(NH2)CpCl*": "Ti to 1 N and 4 Ti; Cl to 1 Ti; N to 1 Ti", "TiCpCl*": "Ti to 1 N and 4 Ti; C to 1 Ti; Cl to 1 Ti", "NH2*": "N to 1 Ti"}, "along_the_path": {"before": {"eV_against_the_top_on_the_structures_mesh": -1.29, "parting_Ti1–N13_Å": 2.07, "bonded": "Ti to 1 N and 4 Ti; Cl to 1 Ti; N to 1 Ti"}, "top": {"eV_against_the_top_on_the_structures_mesh": 0.0, "parting_Ti1–N13_Å": 3.04, "bonded": "Ti to 1 N and 4 Ti; Cl to 1 Ti; N to 2 Ti"}, "after": {"eV_against_the_top_on_the_structures_mesh": -0.03, "parting_Ti1–N13_Å": 3.5, "bonded": "Ti to 1 N and 4 Ti; Cl to 1 Ti; N to 2 Ti"}}, "at_the_top": {"bonds_to_the_slab_Å": {"Ti1–N(s)": [1.99], "Ti1–Ti(s)": [2.89, 2.99, 3.08, 3.19], "Cl12–Ti(s)": [2.57], "N13–Ti(s)": [2.23, 2.37]}, "own_bonds_Å": {"Ti1–C2": 2.34, "Ti1–C4": 2.38, "C2–C4": 1.42, "Ti1–C6": 2.38, "C4–C6": 1.42, "Ti1–C8": 2.35, "C6–C8": 1.42, "Ti1–C10": 2.31, "C2–C10": 1.43, "C8–C10": 1.43, "Ti1–Cl12": 2.36}, "bader_charge_e": -0.47, "bader_charges_e": {"Ti1": 1.41, "C2": -0.15, "C4": -0.14, "C6": -0.12, "C8": -0.16, "C10": -0.26, "Cl12": -0.7, "N13": -1.22}, "work_function_eV": {"clean": 3.17, "with_it": 3.32}, "d_band_centre_of_the_bonded_atoms_when_clean_eV": 0.79, "moment_of_the_cell_μB": 1.02, "largest_move_of_a_slab_atom_Å": 0.2, "wavenumbers_cm-1": "120i 52 79 90 96 125 132 174 193 244 275 320 349 368 383 570 592 594 656 750 758 768 806 816 824 874 902 984 992 1037 1050 1107 1232 1338 1351 1406 1415 1476 3011 3125 3134 3142 3148 3319 3419", "structure_Å": "Ti1 0.00 0.00 2.04; C2 -1.53 -1.27 3.27; H3 -1.67 -2.32 3.05; C4 -0.64 -0.71 4.22; H5 0.07 -1.27 4.83; C6 -0.77 0.70 4.18; H7 -0.19 1.41 4.76; C8 -1.75 1.04 3.21; H9 -2.10 2.03 2.96; C10 -2.23 -0.19 2.64; H11 -3.13 -0.29 2.02; Cl12 2.21 0.67 2.51; N13 1.50 -2.63 1.82; H14 1.06 -3.31 2.45; H15 2.06 -1.99 2.39; Ti(s) 2.04 0.61 -0.06; Ti(s) -2.22 -0.28 -0.08; Ti(s) 0.37 -2.02 0.00; Ti(s) -0.52 2.30 -0.10; N(s) -0.08 0.14 0.06; Ti(s) 2.74 -3.53 0.00"}}, "run_times": ["a search for a fragment's poses with the learned potential PET-MAD (111 atoms): 683 s on 16 vCPUs (AMD EPYC).", "a search for a step's saddles with the learned potential PET-MAD (111 atoms): 2,080 s on 16 vCPUs (Intel Xeon).", "rev-vdW-DF2 search for a saddle and its ends in our DFT code, with the learned potential PET-MAD choosing the steps, 2 runs (111 atoms): 1,658 to 1,660 s each on 16 vCPUs (AMD EPYC, Intel Xeon).", "rev-vdW-DF2 relaxation of a slab in our DFT code (96 atoms): 72 s on 16 vCPUs (Intel Xeon).", "rev-vdW-DF2 single point on a slab in our DFT code, with a search for lower electronic states, 2 runs (96 atoms): 53 to 339 s each on 16 vCPUs (AMD EPYC, Intel Xeon).", "r²SCAN+rVV10 single point on a slab in our DFT code, with a search for lower electronic states (96 atoms): 141 s on 16 vCPUs (AMD EPYC).", "optB88-vdW single point on a slab in our DFT code, with a search for lower electronic states (96 atoms): 53 s on 16 vCPUs (AMD EPYC).", "RPBE single point on a slab in our DFT code, with a search for lower electronic states (96 atoms): 125 s on 16 vCPUs (Intel Xeon).", "searches for saddles and their ends with a learned potential, and not DFT (111 atoms): 25 s on one shared H100.", "rev-vdW-DF2 single point on a slab in our DFT code, with a search for lower electronic states (111 atoms): 458 s on 32 vCPUs (Intel Xeon).", "r²SCAN+rVV10 single point on a slab in our DFT code, with a search for lower electronic states (111 atoms): 448 s on 32 vCPUs (Intel Xeon).", "optB88-vdW single point on a slab in our DFT code, with a search for lower electronic states (111 atoms): 653 s on 32 vCPUs (Intel Xeon).", "RPBE single point on a slab in our DFT code, with a search for lower electronic states (111 atoms): 356 s on 32 vCPUs (Intel Xeon).", "rev-vdW-DF2 force constants of an adsorbate by finite differences in our DFT code, 3 runs (111 atoms): 1,039 to 1,887 s each on 16 vCPUs (AMD EPYC, Intel Xeon)."]}